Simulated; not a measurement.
{"series": "Core levels after adsorption of NH3 on bare oxides", "what_changes": "the oxide", "about": "These values are gathered from the members' own records, and the series may have further members that aren't given here. A pair of members is compared in the methods that have both. The methods disagree on it if two put it in opposite orders, each by more than any stated margin, and it's otherwise too close to tell if one is within that margin. Signs are counted likewise. A percentage is null where the mean size is within the margin. Agreement between methods doesn't show that they're right.", "quantities": [{"quantity": "N 1s binding energy from the clean face's vacuum level, in eV", "methods_and_checks": ["Plane-wave PAW DFT in VASP 6.6.1, as the difference of total energies with and without a core hole, corrected on a surface for the hole's periodic images. Each functional takes the same structure, which r²SCAN+rVV10 in our DFT code relaxed, mostly from a learned potential's proposal. Each element's binding energies are tied to one measured line, so the functionals' agreement on their size shows little, and it's their changes between members that test them. The runs have a frozen core, and on our test molecules r²SCAN's 2p shifts of Al, Si, P and S were on average 6 to 7% larger than all-electron PySCF's, by up to 0.6 eV, and some metals' were off by as large a share or more. A small shift whose initial- and final-state parts nearly cancel can be off by a larger one. A member with unlike atoms of an element gives the sort that its note names. Unless the quantity names an element, that atom can be of another element from one member to the next, as the one that binds comes first. Outside metals each face has its own zero, its vacuum level, so a change of binding energy between faces includes that of their potentials, and spectra wouldn't show it as it stands. Members can differ in their site and coverage, and their own records have the known errors."], "members": [{"member": "bare MgO(100)", "note": "1s of N in NH3, bonded to 3 H, and to Mg of the surface", "r²SCAN": 405.31, "HSE06": 405.32, "PBEsol": 405.22}, {"member": "bare α-Al₂O₃(0001)", "note": "1s of N in NH3, bonded to 3 H, and to Al of the surface", "r²SCAN": 407.36, "HSE06": 407.39, "PBEsol": 407.28}, {"member": "bare anatase TiO₂(101)", "note": "1s of N in NH3, bonded to 3 H, and to Ti of the surface", "r²SCAN": 405.88, "HSE06": 405.96, "PBEsol": 405.77}, {"member": "bare monoclinic ZrO₂(-111)", "note": "1s of N in NH3, bonded to 3 H, and to Zr of the surface; its sort is unchecked against measurements", "r²SCAN": 405.48, "HSE06": 405.54, "PBEsol": 405.42}, {"member": "bare monoclinic HfO₂(-111)", "note": "1s of N in NH3, bonded to 3 H, and to Hf of the surface; its sort is unchecked against measurements", "r²SCAN": 405.69, "HSE06": 405.74, "PBEsol": 405.62}], "agreement": {"margin": 0.1, "all methods": {"on_each_member's_sign": {"agree": 5, "disagree": 0}, "on_each_pair's_order": {"agree": 10, "disagree": 0}}, "HSE06 against r²SCAN": {"on_each_member's_sign": {"agree": 5, "disagree": 0}, "on_each_pair's_order": {"agree": 10, "disagree": 0}, "mean_difference": 0.046, "mean_absolute_difference_as_percent_of_the_mean_size": 0.0, "mean_absolute_difference_in_changes_between_members_as_percent_of_their_mean_size": 3.8}, "PBEsol against r²SCAN": {"on_each_member's_sign": {"agree": 5, "disagree": 0}, "on_each_pair's_order": {"agree": 10, "disagree": 0}, "mean_difference": -0.082, "mean_absolute_difference_as_percent_of_the_mean_size": 0.0, "mean_absolute_difference_in_changes_between_members_as_percent_of_their_mean_size": 2.7}}}, {"quantity": "shift from free NH3's N bonded to 3 H, in eV", "methods_and_checks": ["Plane-wave PAW DFT in VASP 6.6.1, as the difference of total energies with and without a core hole, corrected on a surface for the hole's periodic images. Each functional takes the same structure, which r²SCAN+rVV10 in our DFT code relaxed, mostly from a learned potential's proposal. Each element's binding energies are tied to one measured line, so the functionals' agreement on their size shows little, and it's their changes between members that test them. The runs have a frozen core, and on our test molecules r²SCAN's 2p shifts of Al, Si, P and S were on average 6 to 7% larger than all-electron PySCF's, by up to 0.6 eV, and some metals' were off by as large a share or more. A small shift whose initial- and final-state parts nearly cancel can be off by a larger one. A member with unlike atoms of an element gives the sort that its note names. Unless the quantity names an element, that atom can be of another element from one member to the next, as the one that binds comes first. Outside metals each face has its own zero, its vacuum level, so a change of binding energy between faces includes that of their potentials, and spectra wouldn't show it as it stands. Members can differ in their site and coverage, and their own records have the known errors."], "members": [{"member": "bare MgO(100)", "note": "1s of N in NH3, bonded to 3 H, and to Mg of the surface; counted from free NH3's N bonded to 3 H", "r²SCAN": -0.21, "HSE06": -0.2, "PBEsol": -0.3}, {"member": "bare α-Al₂O₃(0001)", "note": "1s of N in NH3, bonded to 3 H, and to Al of the surface; counted from free NH3's N bonded to 3 H", "r²SCAN": 1.84, "HSE06": 1.87, "PBEsol": 1.76}, {"member": "bare anatase TiO₂(101)", "note": "1s of N in NH3, bonded to 3 H, and to Ti of the surface; counted from free NH3's N bonded to 3 H", "r²SCAN": 0.36, "HSE06": 0.44, "PBEsol": 0.25}, {"member": "bare monoclinic ZrO₂(-111)", "note": "1s of N in NH3, bonded to 3 H, and to Zr of the surface; counted from free NH3's N bonded to 3 H; its sort is unchecked against measurements", "r²SCAN": -0.04, "HSE06": 0.02, "PBEsol": -0.1}, {"member": "bare monoclinic HfO₂(-111)", "note": "1s of N in NH3, bonded to 3 H, and to Hf of the surface; counted from free NH3's N bonded to 3 H; its sort is unchecked against measurements", "r²SCAN": 0.17, "HSE06": 0.22, "PBEsol": 0.1}], "agreement": {"margin": 0.1, "all methods": {"on_each_member's_sign": {"agree": 3, "disagree": 0, "too_close_to_tell": 2}, "on_each_pair's_order": {"agree": 10, "disagree": 0}}, "HSE06 against r²SCAN": {"on_each_member's_sign": {"agree": 4, "disagree": 0, "too_close_to_tell": 1}, "on_each_pair's_order": {"agree": 10, "disagree": 0}, "mean_difference": 0.046, "mean_absolute_difference_as_percent_of_the_mean_size": 8.8, "mean_absolute_difference_in_changes_between_members_as_percent_of_their_mean_size": 3.8}, "PBEsol against r²SCAN": {"on_each_member's_sign": {"agree": 3, "disagree": 0, "too_close_to_tell": 2}, "on_each_pair's_order": {"agree": 10, "disagree": 0}, "mean_difference": -0.082, "mean_absolute_difference_as_percent_of_the_mean_size": 15.6, "mean_absolute_difference_in_changes_between_members_as_percent_of_their_mean_size": 2.7}}}, {"quantity": "shift from the substrate's own line, of a surface atom that the species has changed, in eV", "methods_and_checks": ["Plane-wave PAW DFT in VASP 6.6.1, as the difference of total energies with and without a core hole, corrected on a surface for the hole's periodic images. Each functional takes the same structure, which r²SCAN+rVV10 in our DFT code relaxed, mostly from a learned potential's proposal. Each element's binding energies are tied to one measured line, so the functionals' agreement on their size shows little, and it's their changes between members that test them. The runs have a frozen core, and on our test molecules r²SCAN's 2p shifts of Al, Si, P and S were on average 6 to 7% larger than all-electron PySCF's, by up to 0.6 eV, and some metals' were off by as large a share or more. A small shift whose initial- and final-state parts nearly cancel can be off by a larger one. A member with unlike atoms of an element gives the sort that its note names. Unless the quantity names an element, that atom can be of another element from one member to the next, as the one that binds comes first. Outside metals each face has its own zero, its vacuum level, so a change of binding energy between faces includes that of their potentials, and spectra wouldn't show it as it stands. Members can differ in their site and coverage, and their own records have the known errors."], "members": [{"member": "bare MgO(100)", "note": "2p3/2 of surface Mg bonded to 5 O, and to N of the species", "r²SCAN": 0.4, "HSE06": 0.45, "PBEsol": 0.41}, {"member": "bare α-Al₂O₃(0001)", "note": "2p3/2 of surface Al bonded to 3 O, and to N of the species", "r²SCAN": -0.26, "HSE06": -0.21, "PBEsol": -0.14}, {"member": "bare anatase TiO₂(101)", "note": "2p3/2 of surface Ti bonded to 5 O, and to N of the species", "r²SCAN": 0.03, "HSE06": -0.01, "PBEsol": 0.03}, {"member": "bare monoclinic ZrO₂(-111)", "note": "3d5/2 of surface Zr bonded to 6 O, and to N of the species; its sort is unchecked against measurements", "r²SCAN": 0.19, "HSE06": 0.2, "PBEsol": 0.16}, {"member": "bare monoclinic HfO₂(-111)", "note": "4f7/2 of surface Hf bonded to 6 O, and to N of the species; its sort is unchecked against measurements", "r²SCAN": 0.24, "HSE06": 0.26, "PBEsol": 0.23}], "agreement": {"margin": 0.1, "all methods": {"on_each_member's_sign": {"agree": 4, "disagree": 0, "too_close_to_tell": 1}, "on_each_pair's_order": {"agree": 9, "disagree": 0, "too_close_to_tell": 1}}, "HSE06 against r²SCAN": {"on_each_member's_sign": {"agree": 4, "disagree": 0, "too_close_to_tell": 1}, "on_each_pair's_order": {"agree": 9, "disagree": 0, "too_close_to_tell": 1}, "mean_difference": 0.018, "mean_absolute_difference_as_percent_of_the_mean_size": 15.2, "mean_absolute_difference_in_changes_between_members_as_percent_of_their_mean_size": 14.4}, "PBEsol against r²SCAN": {"on_each_member's_sign": {"agree": 4, "disagree": 0, "too_close_to_tell": 1}, "on_each_pair's_order": {"agree": 9, "disagree": 0, "too_close_to_tell": 1}, "mean_difference": 0.018, "mean_absolute_difference_as_percent_of_the_mean_size": 15.2, "mean_absolute_difference_in_changes_between_members_as_percent_of_their_mean_size": 20.9}}}]}